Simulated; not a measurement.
{"formula": "BaB2S3O13", "space_group": "Pnma", "property": "band gap", "method": {"name": "HSE06, without phonons or spin–orbit coupling, but for the values that name the coupling", "program": "dft"}, "notes": ["Coordinates of k are in the reciprocal axes of the conventional cell."], "values": {"band_gap_eV": 8.47, "gap_type": "indirect", "valence_top_at": "zone-boundary point k = (0, 0.5, 0.5)", "conduction_bottom_at": "Γ", "least_direct_gap_eV": 8.55, "least_direct_gap_at": "Γ", "band_gap_with_spin_orbit_eV": 8.48}, "structure": {"cell": {"a": 17.283, "b": 12.519, "c": 4.438}, "sites": [["Ba", "4c", 0.2166, 0.25, 0.0256], ["B", "8d", 0.0816, 0.6502, 0.5624], ["S", "4c", 0.0449, 0.25, 0.6381], ["S", "8d", 0.1497, 0.564, 0.0566], ["O", "4c", 0.0473, 0.25, 0.96], ["O", "4c", 0.1218, 0.25, 0.5081], ["O", "4c", 0.3813, 0.25, 0.0319], ["O", "8d", 0.0013, 0.1526, 0.5199], ["O", "8d", 0.0808, 0.6067, 0.8793], ["O", "8d", 0.1215, 0.5654, 0.3826], ["O", "8d", 0.165, 0.0453, 0.9824], ["O", "8d", 0.2152, 0.6356, 0.0225]], "relaxed_in": "r²SCAN", "starting_structure": "a calculated one from the Materials Project"}, "ground_state": {"method": "r²SCAN", "program": "dft", "energy_above_hull_meV_per_atom": 0, "band_gap_eV": 7.23, "magnetic_order": "none"}, "notes_on_the_results": {"notes": ["The gap with spin–orbit coupling is HSE06's, plus the 0.01 eV that the coupling adds to the gap in r²SCAN on this structure."], "on_the_method": {"known_error": "In our tests on 19 crystals other than halides to which it gave over 6 eV, HSE06 missed the measured gap, mostly an edge of absorption, by 0.65 eV on average, and was usually too narrow."}}, "run_times": {"this_property": ["HSE06 single point with band energies (76 atoms, 6 k-points, bands at 6 k-points): 75 s on 32 vCPUs (AMD EPYC).", "r²SCAN+SOC single point with band energies (76 atoms, 12 k-points, with a search for the band edges over many further k-points): 2.0 min on 16 vCPUs (AMD EPYC).", "Together these used 73 vCPU-minutes.", "Of these, the runs added for a study of the band edges with spin–orbit coupling (methods run: r²SCAN+SOC) used 33 vCPU-minutes.", "A calculation may also rest on runs that weren't added for it."]}}